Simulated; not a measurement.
{"formula": "Sc6SiAs2Te3", "space_group": "C2/m", "property": "Bader charges", "method": {"name": "r²SCAN, with Bader's analysis of the density", "program": "our DFT code", "known_error": "In our tests on over 100 crystals, our DFT code's and VASP's mean charges of an element differed by 0.01 e in the median, and by about 0.3 e at most, in perchlorates, where our DFT code's match a calculation with all the electrons."}, "notes": ["A Bader charge is not an oxidation state: in a salt it's usually smaller, and in an alloy it also counts how the atoms share the space.", "Our own script averages the atoms' charges, and gives any maximum of the density on a bond between two like atoms of a non-metal or metalloid to those atoms.", "Electrons between the atoms, as in an electride, count as an atom's unless the density has a maximum there.", "The values leave out spin–orbit coupling."], "structure": {"cell": {"a": 17.632, "b": 3.983, "c": 8.116, "beta": 104.64}, "sites": [["Sc", "4i", 0.1563, 0, 0.099], ["Sc", "4i", 0.174, 0, 0.5643], ["Sc", "4i", 0.4939, 0, 0.7728], ["Si", "2a", 0, 0, 0], ["As", "4i", 0.3332, 0, 0.6662], ["Te", "2c", 0, 0, 0.5], ["Te", "4i", 0.3319, 0, 0.1673]], "relaxed_in": "r²SCAN", "starting_structure": "a calculated one from the Alexandria database"}, "values": {"mean_charges_e": {"Sc": 1.61, "Si": -2.02, "As": -1.84, "Te": -1.32}, "mean_basin_volumes_Å3": {"Sc": 11.8, "Si": 31.6, "As": 31.3, "Te": 36.9}}, "ground_state": {"method": "r²SCAN", "program": "our DFT code", "energy_above_hull_meV_per_atom": 25, "magnetic_order": "none"}, "run_times": {"this_property": ["Our DFT code, r²SCAN single point with Bader charges (12 atoms, 405 k-points): 21 s on 16 vCPUs (AMD EPYC)."]}}